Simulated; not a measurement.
{"series": "Core levels of the products of the adsorption of compounds of Sn on bare Cu(111)", "what_changes": "the ligands", "about": "These values are gathered from the members' own records, and the series may have further members that aren't given here. A pair of members is compared in the methods that have both. The methods disagree on it if two put it in opposite orders, each by more than any stated margin, and it's otherwise too close to tell if one is within that margin. Signs are counted likewise. A percentage is null where the mean size is within the margin. Agreement between methods doesn't show that they're right.", "quantities": [{"quantity": "Sn 3d5/2 binding energy from the Fermi level, in eV", "methods_and_checks": ["Plane-wave PAW DFT in VASP 6.6.1, as the difference of total energies with and without a core hole, corrected on a surface for the hole's periodic images. Each functional takes the same structure, which r²SCAN+rVV10 in our DFT code relaxed, mostly from a learned potential's proposal. Each element's binding energies are tied to one measured line, so the functionals' agreement on their size shows little, and it's their changes between members that test them. The runs have a frozen core, and on our test molecules r²SCAN's 2p shifts of Al, Si, P and S were on average 6 to 7% larger than all-electron PySCF's, by up to 0.6 eV, and some metals' were off by as large a share or more. A small shift whose initial- and final-state parts nearly cancel can be off by a larger one. A member with unlike atoms of an element gives the sort that its note names. Unless the quantity names an element, that atom can be of another element from one member to the next, as the one that binds comes first. Outside metals each face has its own zero, its vacuum level, so a change of binding energy between faces includes that of their potentials, and spectra wouldn't show it as it stands. Members can differ in their site and coverage, and their own records have the known errors."], "members": [{"member": "SnH4", "note": "3d5/2 of Sn in H2Sn, bonded to 2 H, and to 3 Cu of the surface; its sort is unchecked against measurements", "r²SCAN": 484.92, "RPBE": 484.92, "PBEsol": 484.91}, {"member": "SnCl4", "note": "3d5/2 of Sn in ClSn, bonded to Cl, and to 3 Cu of the surface; its sort is unchecked against measurements", "r²SCAN": 485.66, "RPBE": 485.61, "PBEsol": 485.59}, {"member": "SnBr4", "note": "3d5/2 of Sn in Br2Sn, bonded to 2 Br, and to 3 Cu of the surface; its sort is unchecked against measurements", "r²SCAN": 485.76, "RPBE": 485.69, "PBEsol": 485.68}, {"member": "SnI4", "note": "3d5/2 of Sn, bonded to 3 Cu of the surface; its sort is unchecked against measurements", "r²SCAN": 485.64, "RPBE": 485.58, "PBEsol": 485.57}, {"member": "Sn(NMe2)4", "note": "3d5/2 of Sn in C6H18N3Sn, bonded to 3 N, and to 3 Cu of the surface; its sort is unchecked against measurements", "r²SCAN": 485.43, "RPBE": 485.39, "PBEsol": 485.32}], "agreement": {"margin": 0.1, "all methods": {"on_each_member's_sign": {"agree": 5, "disagree": 0}, "on_each_pair's_order": {"agree": 8, "disagree": 0, "too_close_to_tell": 2}}, "RPBE against r²SCAN": {"on_each_member's_sign": {"agree": 5, "disagree": 0}, "on_each_pair's_order": {"agree": 8, "disagree": 0, "too_close_to_tell": 2}, "mean_difference": -0.044, "mean_absolute_difference_as_percent_of_the_mean_size": 0.0, "mean_absolute_difference_in_changes_between_members_as_percent_of_their_mean_size": 8.4}, "PBEsol against r²SCAN": {"on_each_member's_sign": {"agree": 5, "disagree": 0}, "on_each_pair's_order": {"agree": 8, "disagree": 0, "too_close_to_tell": 2}, "mean_difference": -0.068, "mean_absolute_difference_as_percent_of_the_mean_size": 0.0, "mean_absolute_difference_in_changes_between_members_as_percent_of_their_mean_size": 11.0}}}, {"quantity": "shift from the substrate's own line, of a surface atom that the species has changed, in eV", "methods_and_checks": ["Plane-wave PAW DFT in VASP 6.6.1, as the difference of total energies with and without a core hole, corrected on a surface for the hole's periodic images. Each functional takes the same structure, which r²SCAN+rVV10 in our DFT code relaxed, mostly from a learned potential's proposal. Each element's binding energies are tied to one measured line, so the functionals' agreement on their size shows little, and it's their changes between members that test them. The runs have a frozen core, and on our test molecules r²SCAN's 2p shifts of Al, Si, P and S were on average 6 to 7% larger than all-electron PySCF's, by up to 0.6 eV, and some metals' were off by as large a share or more. A small shift whose initial- and final-state parts nearly cancel can be off by a larger one. A member with unlike atoms of an element gives the sort that its note names. Unless the quantity names an element, that atom can be of another element from one member to the next, as the one that binds comes first. Outside metals each face has its own zero, its vacuum level, so a change of binding energy between faces includes that of their potentials, and spectra wouldn't show it as it stands. Members can differ in their site and coverage, and their own records have the known errors."], "members": [{"member": "SnH4", "note": "2p3/2 of surface Cu bonded to 9 Cu, and to Sn of the species; its sort is unchecked against measurements", "r²SCAN": 0.02, "RPBE": 0.02, "PBEsol": 0.02}, {"member": "SnCl4", "note": "2p3/2 of surface Cu bonded to 9 Cu, and to Cl of the species; its sort is unchecked against measurements", "r²SCAN": -0.19, "RPBE": -0.2, "PBEsol": -0.19}, {"member": "SnBr4", "note": "2p3/2 of surface Cu bonded to 9 Cu, and to Br of the species; its sort is unchecked against measurements", "r²SCAN": -0.14, "RPBE": -0.15, "PBEsol": -0.15}, {"member": "SnI4", "note": "2p3/2 of surface Cu bonded to 9 Cu, and to Sn of the species; its sort is unchecked against measurements", "r²SCAN": 0.23, "RPBE": 0.22, "PBEsol": 0.21}, {"member": "Sn(NMe2)4", "note": "2p3/2 of surface Cu bonded to 9 Cu, and to N of the species; its sort is unchecked against measurements", "r²SCAN": -0.34, "RPBE": -0.33, "PBEsol": -0.33}], "agreement": {"margin": 0.1, "all methods": {"on_each_member's_sign": {"agree": 4, "disagree": 0, "too_close_to_tell": 1}, "on_each_pair's_order": {"agree": 9, "disagree": 0, "too_close_to_tell": 1}}, "RPBE against r²SCAN": {"on_each_member's_sign": {"agree": 4, "disagree": 0, "too_close_to_tell": 1}, "on_each_pair's_order": {"agree": 9, "disagree": 0, "too_close_to_tell": 1}, "mean_difference": -0.004, "mean_absolute_difference_as_percent_of_the_mean_size": 4.3, "mean_absolute_difference_in_changes_between_members_as_percent_of_their_mean_size": 3.7}, "PBEsol against r²SCAN": {"on_each_member's_sign": {"agree": 4, "disagree": 0, "too_close_to_tell": 1}, "on_each_pair's_order": {"agree": 9, "disagree": 0, "too_close_to_tell": 1}, "mean_difference": -0.004, "mean_absolute_difference_as_percent_of_the_mean_size": 4.3, "mean_absolute_difference_in_changes_between_members_as_percent_of_their_mean_size": 5.2}}}, {"quantity": "shift of the named atom's line from the free molecule's, in eV", "methods_and_checks": ["Plane-wave PAW DFT in VASP 6.6.1, as the difference of total energies with and without a core hole, corrected on a surface for the hole's periodic images. Each functional takes the same structure, which r²SCAN+rVV10 in our DFT code relaxed, mostly from a learned potential's proposal. Each element's binding energies are tied to one measured line, so the functionals' agreement on their size shows little, and it's their changes between members that test them. The runs have a frozen core, and on our test molecules r²SCAN's 2p shifts of Al, Si, P and S were on average 6 to 7% larger than all-electron PySCF's, by up to 0.6 eV, and some metals' were off by as large a share or more. A small shift whose initial- and final-state parts nearly cancel can be off by a larger one. A member with unlike atoms of an element gives the sort that its note names. Unless the quantity names an element, that atom can be of another element from one member to the next, as the one that binds comes first. Outside metals each face has its own zero, its vacuum level, so a change of binding energy between faces includes that of their potentials, and spectra wouldn't show it as it stands. Members can differ in their site and coverage, and their own records have the known errors."], "members": [{"member": "SnCl4", "note": "3d5/2 of Sn in ClSn, bonded to Cl, and to 3 Cu of the surface; counted from free SnCl4's Sn bonded to 4 Cl; its sort is unchecked against measurements", "r²SCAN": -4.48, "RPBE": -4.46, "PBEsol": -4.2}, {"member": "SnBr4", "note": "3d5/2 of Sn in Br2Sn, bonded to 2 Br, and to 3 Cu of the surface; counted from free SnBr4's Sn bonded to 4 Br; its sort is unchecked against measurements", "r²SCAN": -3.91, "RPBE": -3.87, "PBEsol": -3.65}, {"member": "SnI4", "note": "3d5/2 of Sn, bonded to 3 Cu of the surface; counted from free SnI4's Sn bonded to 4 I; its sort is unchecked against measurements", "r²SCAN": -3.39, "RPBE": -3.35, "PBEsol": -3.15}, {"member": "Sn(NMe2)4", "note": "3d5/2 of Sn in C6H18N3Sn, bonded to 3 N, and to 3 Cu of the surface; counted from free Sn(NMe2)4's Sn bonded to 4 N; its sort is unchecked against measurements", "r²SCAN": -1.2, "RPBE": -1.33, "PBEsol": -1.09}], "agreement": {"margin": 0.1, "all methods": {"on_each_member's_sign": {"agree": 4, "disagree": 0}, "on_each_pair's_order": {"agree": 6, "disagree": 0}}, "RPBE against r²SCAN": {"on_each_member's_sign": {"agree": 4, "disagree": 0}, "on_each_pair's_order": {"agree": 6, "disagree": 0}, "mean_difference": -0.0075, "mean_absolute_difference_as_percent_of_the_mean_size": 1.8, "mean_absolute_difference_in_changes_between_members_as_percent_of_their_mean_size": 5.1}, "PBEsol against r²SCAN": {"on_each_member's_sign": {"agree": 4, "disagree": 0}, "on_each_pair's_order": {"agree": 6, "disagree": 0}, "mean_difference": 0.223, "mean_absolute_difference_as_percent_of_the_mean_size": 6.9, "mean_absolute_difference_in_changes_between_members_as_percent_of_their_mean_size": 5.1}}}]}